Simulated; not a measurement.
{"formula": "Fe5O7", "space_group": "Cm", "property": "dielectric response", "method": {"name": "PBEsol+U (U = 3.5 eV on Fe) perturbation theory, at 0 K, in its magnetic order", "program": "dft", "known_error": "In our tests of PBEsol on magnetic insulators, nearly all with a U, the electronic permittivity was typically 17% above the measured one (17 crystals, whose mean errors ran from 5 to 40%), and the static one typically 15% off, mostly too high, and at worst by about 43% (19, many measured at room temperature)."}, "notes": ["The indices and the reflectance, at normal incidence, hold well below the gap and above the vibrations, and the polarisability is by Clausius and Mossotti's relation. A single permittivity is a mean over directions, and the single index and the reflectance follow from the mean electronic permittivity. The principal indices are listed lowest first, and the birefringence is their spread.", "Tensors have x along a and y in the plane of a and b, and a Born tensor is that of the atom at its site's listed position, with a row for each direction of the field. An element's sites are numbered in the structure's order.", "The listed frequencies are harmonic, at Γ and transverse, with each degenerate set given once. Stability away from Γ wasn't calculated.", "The remaining notes are on the crystal's structure and ground state.", "In our tests on oxides, the gap in r²SCAN with a U missed measured ones by 0.5 eV on average, and was about as often too wide as too narrow.", "r²SCAN+U can choose the wrong magnetic order, or give one to a crystal that really has none.", "With a U, an order of the d orbitals can distort a crystal far more than it really does."], "caution": "Some of these results are doubtful; see the notes after them.", "structure": {"cell": {"a": 9.618, "b": 2.882, "c": 8.766, "beta": 105.06}, "sites": [["Fe", "2a", 0, 0, 0], ["Fe", "2a", 0.1067, 0, 0.4028], ["Fe", "2a", 0.2171, 0, 0.826], ["Fe", "2a", 0.4116, 0, 0.5965], ["Fe", "2a", 0.8072, 0, 0.2221], ["O", "2a", 0.062, 0, 0.6267], ["O", "2a", 0.1435, 0, 0.1955], ["O", "2a", 0.369, 0, 0.0422], ["O", "2a", 0.4572, 0, 0.3697], ["O", "2a", 0.6069, 0, 0.9083], ["O", "2a", 0.7632, 0, 0.4692], ["O", "2a", 0.844, 0, 0.7705]], "relaxed_in": "r²SCAN+U (U = 2.5 eV on Fe)", "starting_structure": "a calculated one from the Materials Project"}, "values": {"static_permittivity": 48.0, "electronic_permittivity": 9.96, "ionic_permittivity": 38.0, "refractive_index": 3.16, "principal_refractive_indices": [2.991, 3.172, 3.299], "birefringence": 0.307, "reflectance_below_the_gap": 0.269, "electronic_polarisability_Å3_per_formula_unit": 20.8, "static_permittivity_tensor": [[28.3, 0, -2.7], [0, 77.8, 0], [-2.7, 0, 37.8]], "electronic_permittivity_tensor": [[10.5, 0, 0.79], [0, 10.1, 0], [0.79, 0, 9.35]], "born_charges_e": [{"site": "Fe1", "mean": 3.93, "tensor": [[3.59, 0, 0.6], [0, 4.22, 0], [0.59, 0, 3.98]]}, {"site": "Fe2", "mean": 4.12, "tensor": [[4.48, 0, -0.51], [0, 4.23, 0], [-0.37, 0, 3.66]]}, {"site": "Fe3", "mean": 4.22, "tensor": [[4.19, 0, 1.18], [0, 4.43, 0], [0.4, 0, 4.05]]}, {"site": "Fe4", "mean": 3.91, "tensor": [[3.61, 0, -0.24], [0, 4.64, 0], [-0.01, 0, 3.47]]}, {"site": "Fe5", "mean": 2.31, "tensor": [[2.2, 0, -0.89], [0, 2.48, 0], [-0.47, 0, 2.25]]}, {"site": "O1", "mean": -2.67, "tensor": [[-2.61, 0, -0.47], [0, -2.54, 0], [-0.43, 0, -2.85]]}, {"site": "O2", "mean": -2.63, "tensor": [[-3.0, 0, 0.24], [0, -1.53, 0], [-0.35, 0, -3.36]]}, {"site": "O3", "mean": -2.74, "tensor": [[-2.46, 0, -0.36], [0, -3.08, 0], [-0.06, 0, -2.68]]}, {"site": "O4", "mean": -2.32, "tensor": [[-1.98, 0, 0.39], [0, -2.97, 0], [0.25, 0, -2.02]]}, {"site": "O5", "mean": -2.75, "tensor": [[-2.55, 0, 0.33], [0, -3.56, 0], [0.77, 0, -2.12]]}, {"site": "O6", "mean": -2.62, "tensor": [[-2.87, 0, -0.38], [0, -3.16, 0], [-0.74, 0, -1.82]]}, {"site": "O7", "mean": -2.77, "tensor": [[-2.59, 0, 0.11], [0, -3.16, 0], [0.43, 0, -2.57]]}], "infrared_active_frequencies_cm-1": [24, 108, 127, 133, 135, 149, 156, 201, 214, 221, 246, 248, 263, 265, 312, 314, 322, 323, 329, 333, 344, 361, 370, 387, 403, 425, 445, 479, 492, 519, 552, 583, 633], "permittivity_that_each_adds": [9.77, 1.35, 0.02, 1.52, 0.02, 1.49, 1.08, 1.47, 5.12, 0.75, 1.24, 0.98, 1.43, 5.53, 0.25, 0.96, 0.08, 0.5, 0.0, 0.61, 1.48, 0.0, 0.59, 0.62, 0.19, 0.43, 0.16, 0.01, 0.08, 0.14, 0.02, 0.04, 0.09], "other_optical_frequencies_cm-1": [], "highest_polar_longitudinal_frequency_cm-1": 654}, "ground_state": {"method": "r²SCAN+U", "program": "dft", "energy_above_hull_meV_per_atom": 126, "magnetic_order": "ferrimagnetic"}, "notes_on_the_results": {"notes": ["Perturbation theory here doesn't take r²SCAN+U with spin, so the crystal was relaxed again in PBEsol+U, with a U of 3.5 eV on Fe. These results are for that crystal, and the structure that is given is the one from which it began. The new cell is 1.0% smaller, and its gap on the k-mesh is 0.39 eV.", "Of the 38.0 that the ions add to the mean permittivity, 9.77 comes from the vibration at 24 cm⁻¹ (kinetic energy 68% Fe and 32% O), 5.53 from that at 265 cm⁻¹ (78% O and 22% Fe) and 5.12 from that at 214 cm⁻¹ (68% O and 32% Fe). The polar vibrations' mean frequency, weighted by what each adds and taken over inverse squares, is 47 cm⁻¹.", "The lowest optical vibration's kinetic energy is 68% Fe and 32% O, and the highest one's 93% O.", "In this method a strain lowers the structure's energy, so it is mechanically unstable, and these values are for it undistorted.", "With so narrow a gap the electronic permittivity can be far off.", "A separate calculation in HSE06, on the structure that is given, gave a mean electronic permittivity of 6.80. HSE06 was usually the nearer to measurement in our tests on magnets, so this record's electronic permittivity and indices may be too high by more than its known error says. But with so narrow a gap HSE06's can be far off too.", "The remaining notes are on the crystal's structure and ground state.", "The crystal's relaxation began in space group C2/m with 12 atoms in the primitive cell, and didn't keep that symmetry."]}, "run_times": {"this_property": ["PBEsol+U single point, 4 runs (12 atoms, spin-polarised): from 7 s (60 k-points, light settings) to 20 s (80 k-points) on 4 vCPUs (AMD EPYC), summing to 48 s.", "PBEsol+U single point, 2 runs (12 atoms, spin-polarised): 31 s (400 k-points) and 66 s (480 k-points) on 16 vCPUs.", "PBEsol+U search for the lowest filling of the orbitals, 2 runs (12 atoms, 25 k-points, spin-polarised, light settings): 7 to 13 s each on 4 vCPUs (AMD EPYC).", "PBEsol+U relaxation (12 atoms, 160 k-points, spin-polarised, 7 steps): 2.0 min on 16 vCPUs (AMD EPYC).", "PBEsol+U single point with band energies, 2 runs (12 atoms, 400 k-points, spin-polarised): 33 s (bands at 266 k-points) and 39 s (bands at 28 k-points) on 16 vCPUs.", "PBEsol+U DFPT Γ-point phonons, permittivity and Born charges with their ground state (12 atoms, 225 k-points, 384-point k-mesh for the field's response in a reduced basis, spin-polarised): 19 min on 16 vCPUs (AMD EPYC).", "Together these used 6.6 vCPU-hours."]}}